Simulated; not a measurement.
{"material": "amorphous SiO₂/largely crystalline HfO₂ with an oxide layer of 75% Lu and 25% Be", "family": "dipole layers between amorphous silica and largely crystalline hafnia", "design": {"dopant": "Lu", "codopant": "Be", "share": 25}, "added_cations_1e14_per_cm2": {"Be": 1.81, "Lu": 5.44}, "method": "Learned potentials made this structure. NEP89 quenched the two films, and PET-MAD relaxed them, and then, with every mass set to 25 u, melted the middle of the stack at 5000 K, held it at 3200 K for 4.5 ps, cooled it to 1400 K in 9 ps and then to 100 K, and relaxed it. r²SCAN at 500 eV (PAW, Γ point, dipole correction) then relaxed it for up to 12 steps, towards 0.12 eV/Å. Atoms tagged 0 stayed where the potentials put them, and those tagged 2 moved as one body. The undoped stacks' and crystalline oxides' values were calculated beforehand in the DFT code, with the same PAW files. A threshold shift is the vacuum step of a blank, which is the same stack with a layer of HfO₂, less this stack's.", "check_against_measurements": "This method missed its check: for six elements, differences between mean shifts were 0.32 V off, where 0.25 was allowed and predicting no change gives 0.44. That supports a large change's direction, and not its size. The other quantities are unchecked. No measured shift was compared for Be. No measured shift was compared for Lu.", "limits": "There is no silicon channel, gate metal or fixed charge, and the layer was put at the interface by hand. The potentials have no explicit long-range electrostatics. PET-MAD's energies favour large dipoles more than r²SCAN's do, so it probably exaggerates differences between layers. The slab's free faces can set its gap. The melt's height is fixed by an assumed volume for each oxide, which the added thickness mostly repeats.", "note": "This is one small glass. Its step scatters from glass to glass by 0.6 to 1.2 V, depending on the layer, so only the mean of many is a prediction. A state's shares are as the DFT code divides it among the atoms, and another division would give other shares.", "zero_of_the_shifts": "The blank only adds HfO₂ to HfO₂, which should shift nothing, yet its vacuum step lies 0.26 ± 0.05 V from that of the stack with no layer, for an unknown cause. So the zero of these shifts is unsure by about that much, and those from the blank were mostly more negative than the measured ones. This layer's mean shift is negative from the blank and positive from the stack with no layer, so the calculation doesn't show which way it moves a threshold.", "threshold_shift_of_all_cells_V": {"mean": -0.246, "standard_error": 0.077, "cells": 128, "mean_from_the_stack_with_no_layer": 0.019}, "r2SCAN": {"vacuum_step_hafnia_less_silica_eV": -1.783, "slab_gap_eV": 3.886, "highest_filled_state_shares": {"Si": 0.03, "O": 0.9, "Hf": 0.0, "Lu": 0.07, "Be": 0.0}, "lowest_empty_state_shares": {"Si": 0.0, "O": 0.43, "Hf": 0.56, "Lu": 0.0, "Be": 0.0}, "threshold_shift_V": -0.012, "largest_force_left_eV_per_angstrom": 0.632, "dopants": {"Be": {"effective_coordination_number": 2.94, "oxygen_bond_angstrom": 1.571, "share_of_its_oxygens_on_Si": 0.33, "share_of_its_oxygens_on_Hf": 0.83}, "Lu": {"effective_coordination_number": 5.19, "oxygen_bond_angstrom": 2.194, "share_of_its_oxygens_on_Si": 0.5, "share_of_its_oxygens_on_Hf": 0.54}}, "Si_O_Si_bridges": 41, "oxygens_on_one_Si": 14, "O_O_bonds": 0}, "structure_from_the_learned_potentials": {"cell_angstrom": [10.5, 10.5, 29.0], "elements": "Si O O Si O O Si O O O O O O O O O O O Si Si O Si O O O O Si Si O O Si O O Si Si O Si O Si Si O O O O Si Si O O O O O O O Si Si O O O Si Si Si O O Si O O O Si O O O Si O O O O Hf O O O O Hf O O O O Hf O O O O O O Hf O Hf O O Hf O O O O Hf Hf Hf Hf Hf O Hf Hf Hf Hf O Hf Hf Hf O Hf O O O O Hf O Hf O O O O O O O O O O Hf O O Hf O Hf O O O Lu Be O O Lu O Lu O O O Be O Lu Lu Lu O O O", "tags": "0010011010001101100100001001101110110010011110000110110111001001011101011112112111121122221212222122122211212111212211221112211122121222112221121111111111111111111", "positions_angstrom": [[9.808, 4.388, 6.224], [6.827, 3.411, 8.018], [1.142, 9.554, 18.438], [0.954, 9.727, 6.672], [6.502, 7.398, 5.676], [4.982, 6.752, 10.003], [3.015, 4.532, 9.522], [2.878, 5.903, 8.58], [8.785, 7.683, 9.951], [0.759, 0.532, 5.686], [5.803, 4.938, 6.228], [9.678, 7.114, 7.68], [7.83, 5.934, 12.207], [5.009, 2.376, 12.508], [9.866, 4.404, 7.839], [3.172, 8.441, 9.333], [7.514, 1.617, 11.83], [4.779, 7.23, 7.513], [6.358, 0.833, 6.66], [8.879, 0.764, 11.464], [8.28, 4.0, 5.83], [10.03, 7.358, 6.117], [0.396, 3.266, 5.732], [7.738, 0.859, 7.559], [0.566, 6.295, 9.539], [0.888, 8.255, 5.991], [6.811, 3.658, 6.422], [10.406, 7.511, 10.355], [2.58, 9.599, 11.704], [4.859, 0.7, 7.376], [0.119, 4.746, 9.245], [4.732, 7.519, 15.185], [6.279, 3.912, 10.706], [3.263, 0.778, 7.81], [5.773, 3.248, 9.234], [3.372, 4.611, 11.092], [3.914, 7.117, 8.856], [10.159, 9.804, 7.694], [6.135, 2.303, 11.405], [6.037, 6.415, 6.871], [4.265, 3.652, 8.837], [2.866, 5.638, 15.471], [5.754, 1.745, 9.893], [1.5, 3.89, 9.348], [3.665, 6.608, 14.375], [0.844, 1.93, 6.537], [7.196, 6.24, 8.03], [6.655, 10.052, 5.679], [10.175, 5.834, 5.55], [0.971, 9.374, 13.88], [9.794, 4.32, 13.042], [2.39, 1.992, 7.1], [0.76, 8.873, 10.161], [2.451, 9.108, 13.236], [7.415, 8.677, 6.073], [10.055, 1.743, 12.059], [9.52, 4.554, 10.456], [2.813, 0.495, 9.441], [9.21, 0.554, 8.206], [8.287, 7.394, 8.448], [10.392, 2.759, 13.303], [6.299, 2.237, 5.815], [8.869, 8.301, 5.429], [2.32, 9.542, 10.113], [10.222, 1.77, 7.736], [10.149, 6.829, 11.866], [8.799, 9.826, 12.172], [9.303, 5.324, 11.884], [7.6, 8.695, 7.715], [9.049, 0.589, 9.826], [2.43, 9.941, 7.34], [0.323, 8.635, 15.168], [3.2, 4.816, 19.914], [2.649, 7.476, 13.447], [6.316, 10.448, 19.916], [6.272, 8.985, 23.56], [8.117, 6.801, 19.335], [0.029, 1.279, 17.405], [2.774, 8.988, 23.562], [9.719, 7.418, 14.807], [4.283, 3.537, 15.247], [1.91, 0.905, 17.982], [9.627, 5.316, 19.889], [4.519, 6.582, 21.558], [5.237, 9.362, 17.175], [6.085, 7.7, 19.114], [4.517, 2.584, 23.134], [9.77, 6.546, 23.519], [1.021, 9.307, 21.749], [2.77, 3.733, 23.571], [9.575, 2.242, 14.629], [6.268, 1.292, 23.505], [8.076, 0.62, 17.636], [2.771, 10.422, 22.028], [1.013, 1.336, 21.549], [6.273, 10.423, 22.032], [4.516, 1.332, 21.548], [5.895, 0.632, 14.895], [9.772, 10.426, 22.035], [9.772, 8.99, 23.566], [8.613, 3.099, 18.615], [4.522, 9.305, 21.743], [8.021, 1.336, 21.552], [4.522, 7.838, 23.138], [0.168, 4.037, 18.66], [8.984, 2.247, 16.501], [1.018, 2.584, 23.139], [4.962, 1.893, 16.061], [6.265, 3.733, 23.561], [4.824, 9.446, 19.016], [7.774, 1.384, 19.487], [9.603, 9.753, 18.124], [8.023, 7.839, 23.139], [4.906, 5.531, 17.398], [6.269, 5.173, 22.038], [2.769, 5.174, 22.044], [3.991, 2.691, 19.744], [9.661, 8.078, 19.484], [1.021, 7.84, 23.144], [9.769, 1.294, 23.509], [6.137, 2.665, 19.713], [4.589, 3.028, 17.908], [7.619, 5.707, 17.718], [9.771, 5.176, 22.045], [8.024, 6.584, 21.556], [5.506, 9.288, 14.303], [9.444, 0.25, 19.89], [6.914, 2.845, 16.546], [8.021, 4.059, 21.752], [8.025, 9.307, 21.746], [6.114, 8.207, 12.698], [2.771, 6.545, 23.515], [1.053, 5.785, 18.089], [2.767, 1.291, 23.5], [1.02, 4.06, 21.757], [6.274, 6.543, 23.509], [6.564, 4.016, 18.152], [1.841, 2.757, 18.935], [4.516, 4.056, 21.746], [8.019, 2.587, 23.138], [9.768, 3.735, 23.571], [4.504, 6.238, 19.367], [3.45, 0.589, 19.425], [1.017, 6.587, 21.561], [9.758, 9.595, 15.954], [6.248, 7.46, 16.83], [8.597, 8.448, 15.914], [6.254, 5.284, 19.921], [7.304, 8.399, 15.064], [5.693, 6.034, 11.714], [1.32, 7.88, 16.16], [0.751, 5.859, 15.979], [3.626, 9.838, 14.01], [1.473, 2.992, 13.469], [10.188, 4.004, 16.729], [4.029, 4.75, 16.198], [3.389, 7.92, 19.312], [1.193, 7.536, 19.385], [3.424, 3.622, 13.038], [8.245, 8.02, 13.006], [4.443, 5.578, 13.4], [8.27, 8.185, 17.466], [3.215, 1.046, 16.57]]}, "structure_after_r2SCAN": {"cell_angstrom": [10.5, 10.5, 29.0], "elements": "Si O O Si O O Si O O O O O O O O O O O Si Si O Si O O O O Si Si O O Si O O Si Si O Si O Si Si O O O O Si Si O O O O O O O Si Si O O O Si Si Si O O Si O O O Si O O O Si O O O O Hf O O O O Hf O O O O Hf O O O O O O Hf O Hf O O Hf O O O O Hf Hf Hf Hf Hf O Hf Hf Hf Hf O Hf Hf Hf O Hf O O O O Hf O Hf O O O O O O O O O O Hf O O Hf O Hf O O O Lu Be O O Lu O Lu O O O Be O Lu Lu Lu O O O", "tags": "0010011010001101100100001001101110110010011110000110110111001001011101011112112111121122221212222122122211212111212211221112211122121222112221121111111111111111111", "positions_angstrom": [[9.808, 4.388, 6.224], [6.827, 3.411, 8.018], [1.533, 9.579, 17.96], [0.954, 9.727, 6.672], [6.502, 7.398, 5.676], [4.971, 6.699, 9.994], [2.993, 4.51, 9.474], [2.878, 5.903, 8.58], [8.843, 7.664, 9.953], [0.759, 0.532, 5.686], [5.803, 4.938, 6.228], [9.678, 7.114, 7.68], [8.127, 5.888, 12.274], [5.201, 2.294, 12.51], [9.866, 4.404, 7.839], [3.25, 8.481, 9.321], [7.749, 1.768, 11.778], [4.779, 7.23, 7.513], [6.358, 0.833, 6.66], [9.086, 0.875, 11.418], [8.28, 4.0, 5.83], [10.03, 7.358, 6.117], [0.396, 3.266, 5.732], [7.738, 0.859, 7.559], [0.61, 6.268, 9.426], [0.888, 8.255, 5.991], [6.811, 3.658, 6.422], [10.51, 7.503, 10.239], [2.625, 9.658, 11.649], [4.859, 0.7, 7.376], [0.172, 4.71, 9.197], [5.06, 7.395, 14.952], [6.325, 3.949, 10.69], [3.263, 0.778, 7.81], [5.779, 3.264, 9.239], [3.199, 4.541, 11.049], [3.914, 7.117, 8.856], [10.159, 9.804, 7.694], [6.307, 2.332, 11.382], [6.037, 6.415, 6.871], [4.265, 3.652, 8.837], [3.138, 5.582, 15.146], [5.844, 1.763, 9.901], [1.522, 3.832, 9.188], [3.979, 6.56, 14.106], [0.844, 1.93, 6.537], [7.196, 6.24, 8.03], [6.655, 10.052, 5.679], [10.175, 5.834, 5.55], [1.457, 9.36, 14.026], [10.223, 4.391, 13.053], [2.39, 1.992, 7.1], [0.831, 8.878, 10.062], [2.791, 9.108, 13.138], [7.415, 8.677, 6.073], [10.339, 1.878, 11.805], [9.671, 4.514, 10.484], [2.848, 0.534, 9.425], [9.21, 0.554, 8.206], [8.287, 7.394, 8.448], [10.685, 2.742, 13.15], [6.299, 2.237, 5.815], [8.869, 8.301, 5.429], [2.368, 9.575, 10.066], [10.222, 1.77, 7.736], [10.382, 6.844, 11.768], [9.09, 9.974, 12.194], [9.583, 5.327, 11.89], [7.6, 8.695, 7.715], [9.089, 0.577, 9.807], [2.43, 9.941, 7.34], [0.663, 8.475, 15.104], [3.589, 4.739, 19.537], [2.959, 7.47, 13.236], [6.661, 10.357, 19.532], [6.636, 8.891, 23.187], [8.578, 6.695, 18.986], [0.369, 1.385, 17.157], [3.138, 8.893, 23.189], [10.167, 7.294, 14.538], [4.621, 3.588, 14.963], [2.298, 0.898, 17.535], [9.984, 5.16, 19.46], [4.882, 6.488, 21.184], [5.646, 9.277, 16.679], [6.42, 7.633, 18.741], [4.88, 2.49, 22.761], [10.134, 6.452, 23.146], [1.384, 9.212, 21.375], [3.134, 3.638, 23.198], [9.757, 2.078, 14.302], [6.632, 1.197, 23.131], [8.412, 0.509, 17.32], [3.134, 10.328, 21.655], [1.376, 1.242, 21.176], [6.636, 10.328, 21.658], [4.88, 1.237, 21.175], [6.398, 0.608, 14.644], [10.135, 10.332, 21.661], [10.136, 8.895, 23.193], [8.87, 3.005, 18.265], [4.885, 9.21, 21.37], [8.384, 1.241, 21.179], [4.886, 7.744, 22.765], [0.486, 3.81, 18.236], [9.209, 2.115, 16.16], [1.382, 2.49, 22.766], [5.326, 1.914, 15.662], [6.629, 3.639, 23.188], [5.219, 9.368, 18.538], [8.092, 1.304, 19.154], [9.985, 9.69, 17.888], [8.387, 7.744, 22.766], [5.247, 5.444, 17.084], [6.632, 5.078, 21.664], [3.133, 5.079, 21.671], [4.345, 2.587, 19.372], [10.205, 7.915, 19.054], [1.385, 7.746, 22.77], [10.132, 1.199, 23.136], [6.482, 2.587, 19.391], [4.983, 2.904, 17.544], [7.992, 5.633, 17.362], [10.134, 5.082, 21.672], [8.388, 6.49, 21.183], [5.883, 9.283, 14.246], [9.807, 0.189, 19.565], [7.242, 2.843, 16.165], [8.385, 3.964, 21.378], [8.388, 9.213, 21.373], [6.469, 8.212, 12.548], [3.134, 6.451, 23.142], [1.46, 5.393, 17.553], [3.13, 1.197, 23.126], [1.383, 3.965, 21.383], [6.637, 6.448, 23.136], [6.925, 3.93, 17.834], [2.261, 2.663, 18.585], [4.88, 3.961, 21.373], [8.382, 2.492, 22.765], [10.132, 3.641, 23.198], [4.881, 6.176, 19.054], [3.866, 0.518, 18.941], [1.38, 6.493, 21.188], [10.072, 9.496, 15.744], [6.625, 7.235, 16.518], [8.869, 8.471, 15.787], [6.647, 5.218, 19.555], [7.691, 8.275, 14.853], [6.057, 6.213, 11.61], [1.453, 7.61, 16.227], [0.932, 5.539, 15.459], [4.065, 9.803, 13.763], [1.732, 2.916, 13.523], [10.354, 3.876, 16.314], [4.321, 4.745, 15.93], [3.783, 7.85, 18.785], [1.674, 7.412, 18.374], [3.627, 3.616, 12.884], [8.59, 8.07, 12.852], [4.736, 5.559, 13.1], [8.567, 8.141, 17.265], [3.584, 1.028, 16.101]]}, "run_times": ["melt and quench of 2 cells with the learned potential PET-MAD, 64 runs (163 atoms): 2,660 to 5,688 s each on 4 vCPUs (AMD EPYC, Intel Xeon).", "r²SCAN relaxation, 128 runs (163 atoms): 134 to 571 s each on 16 vCPUs (AMD EPYC, Intel Xeon).", "HSE06 single point, 4 runs (163 atoms): 427 to 854 s each on 16 vCPUs (AMD EPYC, Intel Xeon)."]}